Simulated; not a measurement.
{"material": "amorphous Ta₀.₆Sc₀.₄O₂.₁ on 4H-SiC", "family": "amorphous insulators on GaN and silicon carbide", "design": {"channel": "4H-SiC", "host": "Ta", "guest": "Sc", "share": 0.4, "nitrogen": 0}, "what": "one cell of amorphous Ta₀.₆Sc₀.₄O₂.₁", "formula": "Sc13Ta19O67", "method": "Quenched from the melt with the learned potential PET-MAD, which also gave the vibrations, and relaxed with its cell in r²SCAN (our DFT code). The gap with vibrations is from one snapshot, so its difference from the gap at rest is noisy. A gap is at Γ. It passes over one filled level for every 20 anions, and up to as many empty ones that are spread over fewer than ten atoms. The optical permittivity is from r²SCAN in VASP.", "check_against_measurements": {"summary": "Barriers for holes were compared with 18 photoemission values from three groups, mostly of simple oxides on GaN. A change of insulator within one group's values was 0.63 eV off, against 1.03 eV for predicting no change, but among the metal oxides alone it was hardly better than predicting no change. Barriers for electrons failed the same check (1.6 eV off, no better than no change), and oxynitrides, the interface's own dipole and the other properties are unchecked.", "properties": {"barrier for holes": {"bar": "missed, with an error in a change of 0.63 eV, where 0.5 was allowed and predicting no change gives 1.03", "least_change_taken_as_resolved": "0.65 eV"}}, "failed": {"barrier for electrons": "an error in a change of 1.63 eV, against a bar of 0.50 and 1.60 for predicting no change"}}, "known_limit": "Against 12 measured cases on GaN and SiC, ten of this method's conduction edges were within about 0.8 eV, as often high as low. MgO's was about 3 eV too low, and that of an oxide of Al and Ti 1.5 eV too high. So a change in the barrier for electrons between insulators was no better than predicting none.", "caveats": ["By our own rule, a cell is partly crystallised if its cations' strongest Bragg peak is over half a perfect crystal's. Glassy ones have 0.15 to 0.4 of it, and some lie between.", "The hybrid's gaps of these glasses can miss those of real films by about 2 eV either way. Silica's is 9.9 eV against a measured 8.9 (Afanas'ev and Stesmans, 2000), and MgO's barriers on GaN are 2.3 eV for holes and 0.1 for electrons, against a measured 1.2 and 2.8 (Supardan and colleagues, 2019)."], "quench_ps": 13.8, "partly_crystallised": false, "density_g_cm3": 6.296, "optical_permittivity_zz": 4.111, "gap_ev": {"r2scan": 3.958, "hse06": 5.04, "dielectric_dependent_pbe0": 5.747, "dielectric_dependent_pbe0_with_vibrations": 5.601}, "cations": {"Sc": {"anions_around": 6.077, "median_bond_angstrom": 2.111}, "Ta": {"anions_around": 5.737, "median_bond_angstrom": 1.977}}, "largest_force_left_ev_angstrom": 0.047, "structure_from_learned_potential": {"lattice_angstrom": [[11.063, 0.0, 0.0], [0.0, 11.063, 0.0], [0.0, 0.0, 11.063]], "sites_fractional": [["O", 0.7135, 0.9982, 0.5123], ["Ta", 0.6855, 0.5484, 0.3946], ["O", 0.9325, 0.0306, 0.6618], ["O", 0.3885, 0.4831, 0.1566], ["Ta", 0.8471, 0.7884, 0.2373], ["Ta", 0.1558, 0.8539, 0.491], ["O", 0.5351, 0.1984, 0.5337], ["Ta", 0.4562, 0.8151, 0.6122], ["O", 0.4795, 0.3744, 0.6577], ["O", 0.4446, 0.6495, 0.6722], ["Sc", 0.4212, 0.8833, 0.2953], ["O", 0.7989, 0.0844, 0.8701], ["O", 0.8706, 0.537, 0.9999], ["O", 0.8208, 0.1164, 0.1115], ["O", 0.4072, 0.3672, 0.3689], ["Sc", 0.0435, 0.6269, 0.6864], ["Sc", 0.6372, 0.7756, 0.9808], ["Ta", 0.3074, 0.4691, 0.0081], ["O", 0.0661, 0.2372, 0.3901], ["Ta", 0.3055, 0.9953, 0.8125], ["O", 0.0398, 0.5354, 0.5284], ["O", 0.7953, 0.2061, 0.601], ["O", 0.2774, 0.2976, 0.0327], ["Sc", 0.0167, 0.6443, 0.0112], ["O", 0.8911, 0.3463, 0.1594], ["O", 0.2017, 0.5565, 0.7486], ["O", 0.2742, 0.8024, 0.5954], ["O", 0.1179, 0.1112, 0.1832], ["O", 0.6295, 0.5769, 0.0293], ["O", 0.5177, 0.7943, 0.1157], ["O", 0.9172, 0.7653, 0.3865], ["O", 0.1402, 0.4845, 0.3228], ["Sc", 0.9521, 0.1944, 0.2243], ["O", 0.3479, 0.1635, 0.7915], ["O", 0.9505, 0.9203, 0.161], ["O", 0.5191, 0.0281, 0.3429], ["O", 0.4053, 0.45, 0.8609], ["O", 0.4808, 0.8109, 0.4524], ["O", 0.609, 0.1728, 0.7525], ["Ta", 0.3236, 0.1404, 0.079], ["Ta", 0.9957, 0.8924, 0.768], ["Sc", 0.3322, 0.5354, 0.335], ["Sc", 0.1938, 0.107, 0.3556], ["O", 0.2647, 0.9347, 0.3793], ["O", 0.7375, 0.9291, 0.2578], ["O", 0.3753, 0.8705, 0.9038], ["Ta", 0.6601, 0.3081, 0.6329], ["O", 0.8669, 0.6139, 0.708], ["Ta", 0.7698, 0.4374, 0.0893], ["Ta", 0.3863, 0.2239, 0.6375], ["O", 0.2923, 0.524, 0.5157], ["O", 0.6984, 0.4195, 0.7481], ["O", 0.9891, 0.9608, 0.932], ["O", 0.7077, 0.6891, 0.2622], ["O", 0.2599, 0.338, 0.6417], ["O", 0.3177, 0.1667, 0.4881], ["O", 0.4051, 0.978, 0.6695], ["Ta", 0.6962, 0.0546, 0.3598], ["Sc", 0.5345, 0.6146, 0.1798], ["O", 0.0339, 0.7997, 0.6157], ["O", 0.9725, 0.6588, 0.1918], ["O", 0.0265, 0.7382, 0.8425], ["Sc", 0.7398, 0.0298, 0.6949], ["O", 0.3442, 0.1663, 0.2504], ["O", 0.4752, 0.1368, 0.0188], ["O", 0.0299, 0.2744, 0.6084], ["O", 0.1432, 0.7207, 0.392], ["Sc", 0.1096, 0.9555, 0.0832], ["O", 0.3175, 0.95, 0.1387], ["O", 0.3466, 0.7093, 0.2274], ["O", 0.6701, 0.4079, 0.4919], ["O", 0.821, 0.8551, 0.7529], ["O", 0.1615, 0.7809, 0.051], ["O", 0.6722, 0.4671, 0.2299], ["Ta", 0.7351, 0.7113, 0.6894], ["O", 0.859, 0.1372, 0.3743], ["Ta", 0.9573, 0.15, 0.5308], ["O", 0.6307, 0.2179, 0.3099], ["Ta", 0.3429, 0.5082, 0.6764], ["O", 0.075, 0.0174, 0.4787], ["O", 0.6408, 0.6634, 0.8206], ["O", 0.5164, 0.5805, 0.3611], ["O", 0.1512, 0.5242, 0.0119], ["O", 0.6733, 0.3404, 0.982], ["Ta", 0.0152, 0.5975, 0.3601], ["Sc", 0.6415, 0.1596, 0.9322], ["Ta", 0.4705, 0.2159, 0.3666], ["Sc", 0.1365, 0.3827, 0.4994], ["O", 0.6101, 0.857, 0.6788], ["Sc", 0.5902, 0.4896, 0.8751], ["O", 0.6921, 0.6606, 0.5316], ["O", 0.6565, 0.9603, 0.9795], ["O", 0.157, 0.9622, 0.7445], ["O", 0.375, 0.6386, 0.9843], ["O", 0.222, 0.0577, 0.9609], ["Ta", 0.3332, 0.7812, 0.0635], ["O", 0.8604, 0.5252, 0.3728], ["Ta", 0.827, 0.9803, 0.0149], ["O", 0.8058, 0.7954, 0.044]]}, "structure_after_r2scan": {"lattice_angstrom": [[10.967, 0.081, -0.23], [0.081, 10.993, 0.152], [-0.23, 0.152, 11.152]], "sites_fractional": [["O", 0.7145, 0.9832, 0.5155], ["Ta", 0.6972, 0.5589, 0.3966], ["O", 0.9261, 0.0199, 0.6595], ["O", 0.3887, 0.4942, 0.1511], ["Ta", 0.859, 0.7983, 0.2376], ["Ta", 0.1257, 0.8449, 0.474], ["O", 0.5425, 0.1983, 0.5305], ["Ta", 0.4334, 0.8216, 0.6189], ["O", 0.4869, 0.3707, 0.6601], ["O", 0.4278, 0.6562, 0.6801], ["Sc", 0.3981, 0.8844, 0.3052], ["O", 0.7968, 0.0884, 0.8601], ["O", 0.8716, 0.5385, 0.0121], ["O", 0.7978, 0.1202, 0.0899], ["O", 0.4154, 0.3763, 0.3614], ["Sc", 0.0397, 0.6135, 0.6901], ["Sc", 0.6492, 0.7654, 0.9696], ["Ta", 0.3061, 0.4768, 0.0037], ["O", 0.0561, 0.232, 0.3936], ["Ta", 0.2989, 0.0101, 0.817], ["O", 0.054, 0.5266, 0.5303], ["O", 0.7917, 0.1994, 0.6018], ["O", 0.2821, 0.3023, 0.0259], ["Sc", 0.017, 0.6499, 0.017], ["O", 0.8902, 0.3372, 0.1699], ["O", 0.2006, 0.5376, 0.7508], ["O", 0.2542, 0.824, 0.5888], ["O", 0.1122, 0.1148, 0.1846], ["O", 0.6308, 0.574, 0.0262], ["O", 0.5239, 0.7828, 0.0885], ["O", 0.9568, 0.7978, 0.3836], ["O", 0.1481, 0.4654, 0.3246], ["Sc", 0.9379, 0.1729, 0.2216], ["O", 0.3566, 0.1718, 0.8061], ["O", 0.9462, 0.9428, 0.1604], ["O", 0.5088, 0.0228, 0.3497], ["O", 0.4139, 0.4526, 0.8635], ["O", 0.4595, 0.806, 0.4633], ["O", 0.5947, 0.1698, 0.7472], ["Ta", 0.3294, 0.1456, 0.08], ["Ta", 0.9966, 0.8846, 0.765], ["Sc", 0.3393, 0.5473, 0.3418], ["Sc", 0.1884, 0.111, 0.3573], ["O", 0.2336, 0.9285, 0.3616], ["O", 0.7377, 0.9322, 0.2593], ["O", 0.3784, 0.8814, 0.8995], ["Ta", 0.664, 0.312, 0.633], ["O", 0.8606, 0.6101, 0.7033], ["Ta", 0.7712, 0.4368, 0.0967], ["Ta", 0.4033, 0.2076, 0.645], ["O", 0.3046, 0.5165, 0.518], ["O", 0.7111, 0.4074, 0.7561], ["O", 0.9887, 0.9532, 0.9293], ["O", 0.7228, 0.6994, 0.2656], ["O", 0.2713, 0.326, 0.6487], ["O", 0.3191, 0.1751, 0.4858], ["O", 0.3901, 0.002, 0.6664], ["Ta", 0.686, 0.046, 0.3648], ["Sc", 0.54, 0.6142, 0.1761], ["O", 0.029, 0.7906, 0.618], ["O", 0.9819, 0.6652, 0.2007], ["O", 0.0284, 0.727, 0.8422], ["Sc", 0.7289, 0.0261, 0.6944], ["O", 0.3377, 0.1714, 0.2498], ["O", 0.4842, 0.1381, 0.0315], ["O", 0.0321, 0.2638, 0.6114], ["O", 0.1696, 0.6977, 0.3904], ["Sc", 0.113, 0.9624, 0.0833], ["O", 0.3212, 0.9554, 0.1359], ["O", 0.3606, 0.7184, 0.2203], ["O", 0.681, 0.418, 0.4981], ["O", 0.8151, 0.8518, 0.7614], ["O", 0.1632, 0.7883, 0.055], ["O", 0.6802, 0.4747, 0.2345], ["Ta", 0.731, 0.7161, 0.6857], ["O", 0.8497, 0.1306, 0.3761], ["Ta", 0.9514, 0.1452, 0.5313], ["O", 0.6243, 0.2125, 0.3079], ["Ta", 0.3453, 0.4993, 0.682], ["O", 0.0689, 0.0151, 0.4817], ["O", 0.6431, 0.6553, 0.8129], ["O", 0.5245, 0.5884, 0.3571], ["O", 0.1457, 0.5233, 0.0163], ["O", 0.6756, 0.34, 0.988], ["Ta", 0.0373, 0.5851, 0.3601], ["Sc", 0.6433, 0.1607, 0.9359], ["Ta", 0.4664, 0.2204, 0.367], ["Sc", 0.1453, 0.3635, 0.5075], ["O", 0.5945, 0.8597, 0.6818], ["Sc", 0.5982, 0.4822, 0.8737], ["O", 0.6938, 0.6752, 0.5245], ["O", 0.6589, 0.952, 0.962], ["O", 0.1495, 0.965, 0.7518], ["O", 0.3505, 0.6483, 0.9663], ["O", 0.2187, 0.067, 0.9618], ["Ta", 0.3399, 0.7882, 0.0538], ["O", 0.8708, 0.5389, 0.3799], ["Ta", 0.8281, 0.9809, 0.0032], ["O", 0.8177, 0.7955, 0.0498]]}, "run_times": ["r²SCAN and HSE06 on the channel's crystal in our DFT code (8 atoms): 8 s on 16 vCPUs (Intel Xeon).", "melt, quench and vibrations of the glass with PET-MAD, 6 runs (99 atoms): 2,067 to 2,148 s each on 4 vCPUs (AMD EPYC).", "r²SCAN relaxation of the glass in our DFT code, 6 runs (99 atoms): 135 to 538 s each on 16 vCPUs (AMD EPYC, Intel Xeon).", "levels of the glass in our DFT code, once with HSE06 and twice with dielectric-dependent PBE0, 6 runs (99 atoms): 218 to 419 s each on 16 vCPUs (AMD EPYC).", "melt and quench of the insulator on the channel with PET-MAD, 10 runs (273 atoms): 641 to 1,778 s each on 16 vCPUs (AMD EPYC, Intel Xeon).", "r²SCAN relaxation of the stack in our DFT code, 10 runs (369 atoms): 207 to 399 s each on 16 vCPUs (AMD EPYC, Intel Xeon)."]}